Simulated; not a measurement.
{"formula": "CaSnCl4", "space_group": "C2/m", "property": "band gap", "method": {"name": "HSE06, without phonons or spin–orbit coupling, but for the values that name the coupling", "program": "dft", "known_error": "In our tests on 31 oxides and halides of Zn, Cd, Ga, In, Ge, Sn or Sb, HSE06's gap was nearly always narrower than the measured one, by 0.55 eV on average."}, "notes": ["HSE06's band edges were sought on its k-mesh, at points where the ground state's bands lie at or near their edges, and where its own levels pointed to a narrower gap. So a place that symmetry doesn't fix is usually taken from those bands, and is only rough.", "The change that spin–orbit coupling makes to the gap is from HSE06 made self-consistent with it.", "Coordinates of k are in the reciprocal axes of the conventional cell."], "values": {"band_gap_eV": 3.81, "gap_type": "indirect", "valence_top_at": "near k = (0, 0.37, 0)", "conduction_bottom_at": "zone-boundary point k = (1, 0, 0)", "least_direct_gap_eV": 3.94, "least_direct_gap_at": "zone-boundary point k = (0, 0, 0.5)", "band_gap_with_spin_orbit_eV": 3.76, "least_direct_gap_with_spin_orbit_eV": 3.88}, "structure": {"cell": {"a": 13.47, "b": 4.129, "c": 7.262, "beta": 121.92}, "sites": [["Ca", "2a", 0, 0, 0], ["Sn", "2d", 0, 0.5, 0.5], ["Cl", "4i", 0.1268, 0, 0.8053], ["Cl", "4i", 0.3764, 0, 0.7206]], "relaxed_in": "r²SCAN+rVV10", "starting_structure": "a calculated one, made by putting other elements into a structure from the Materials Project or the Crystallography Open Database and relaxing it with the learned potential PET-OMat"}, "ground_state": {"method": "r²SCAN+rVV10", "program": "dft", "energy_above_hull_meV_per_atom": 62, "band_gap_eV": 3.2, "band_gap_with_spin_orbit_eV": 3.15, "magnetic_order": "none"}, "notes_on_the_results": {"notes": ["The remaining notes are on the crystal's structure and ground state.", "Another structure of this formula, one from OQMD in space group Cmmm, lies 6 meV per atom below the crystal."]}, "run_times": {"this_property": ["HSE06 single point with band energies, 2 runs (6 atoms): 9 s (30 k-points, bands at 2 k-points) and 20 s (36 k-points, bands at 4 k-points) on 16 vCPUs (Intel Xeon).", "HSE06+SOC single point with band energies (6 atoms, 30 k-points, bands at 2 k-points): 36 s on 16 vCPUs (Intel Xeon).", "Together these used 17 vCPU-minutes."]}}